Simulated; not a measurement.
{"material": "Hg₀.₁₂₅Zn₀.₅Cd₀.₃₇₅S/AlAs on GaAs(110)", "family": "junctions between semiconductors of different families", "design": {"substrate": "GaAs", "face": "110", "first": "Hg0.125Zn0.5Cd0.375S", "second": "AlAs"}, "junction": "Hg₀.₁₂₅Zn₀.₅Cd₀.₃₇₅S/AlAs on GaAs(110)", "substrate": "GaAs", "face": "110", "method": "VASP. Each layer is strained to the substrate's lattice and relaxed in r²SCAN+rVV10. Its band edges are HSE06's, plus the shift that spin–orbit coupling gives the valence edge in r²SCAN. A superlattice of the two, relaxed in r²SCAN, lines them up. An alloy's conduction edge is the centre of its lowest unfolded valley. Its valence edge comes from the centre of its cell's three top levels, split again by the standard three-band formula, with its parents' calculated splitting under this strain and the cell's own strength of spin–orbit coupling.", "check_against_measurements": {"summary": "Against 14 measured junctions between families, the barrier for holes missed by 0.38 eV on average and by up to 0.75. Ten have germanium or its tin alloy as one side, six of them from one laboratory, and all ten steps came out too large in size. Only two join a III–V to a II–VI, and both came out about 0.2 eV too small. The other two, with silicon and copper chloride, came out 0.6 eV too small, and silicon-rich layers were left out of these rules after that was seen. Ten were measured on (001), where the offset depends on the interface's make-up, and all were calculated on (110). Barriers for electrons missed by 0.34 on average, their changes were no better than predicting none, and the gaps weren't scored.", "properties": {"barrier for holes": {"bar": "missed, with values 0.38 eV off on average against a bar of 0.34, though its error in a change is 0.17 where predicting no change has 0.49", "least_change_taken_as_resolved": "0.65 eV"}}, "failed": {"barrier for electrons": "an error in a change of 0.34 eV, against a bar of 0.17 and 0.33 for predicting no change"}}, "limits": "The atoms are at rest and the interfaces abrupt. Each layer is taken as coherent and uniform, whether or not it could be grown so. This method's gaps are mostly too small, by up to about 0.3 eV in cubic III–V compounds, 0.5 in cubic II–VI ones and 0.9 in ZnO, so it can close a narrow gap that is really open. Real interfaces between families mix and dope each other, which is left out. Against the centre of the top levels in cells of 256 atoms, in r²SCAN without spin–orbit coupling, an alloy's valence edge was mostly within 0.04 eV, but up to 0.12 too low in alloys of very unlike anions, whose highest, partly localised level lay up to 0.18 above it. The small cell also mixes the valleys, so the conduction edge can lie 0.3 eV above the cell's lowest level, and is then uncertain by about 0.1.", "definition": "A barrier is the step in energy that a carrier meets in passing from the first layer into the second, as the mean of the superlattice's two interfaces. For electrons it is the second layer's conduction edge less the first's, and for holes the first layer's valence edge less the second's.", "barriers_eV": {"HSE06": {"electrons": 0.693, "holes": -0.891}, "HSE06 with spin–orbit coupling": {"electrons": 0.693, "holes": -0.979}}, "alignment_as_calculated": "of type II, with electrons in the first layer and holes in the second, whose edges lie 1.28 eV apart", "first_layer": {"material": "Hg0.125Zn0.5Cd0.375S", "cell": "one special quasirandom structure of 32 atoms", "unstrained_a_by_Vegards_law_A": 5.623, "mean_strain_in_plane_percent": 0.5, "strain_along_growth_axis_percent": -0.75, "mean_tensile_stress_in_plane_GPa": 0.7, "mean_bond_lengths_A": {"Cd–S": 2.53, "Hg–S": 2.556, "Zn–S": 2.347}, "band_gap_eV": {"HSE06": 2.261, "HSE06 with spin–orbit coupling": 2.255}, "HSE06_valleys_above_conduction_edge_eV": {"Γ": [0.0], "L": [1.6, 1.61, 1.74, 1.74], "X": [2.05, 2.06, 1.93], "Δ": [2.16, 2.16, 2.09]}, "splitting_of_top_two_valence_bands_from_its_parents_under_this_strain_eV": 0.034, "small_cells_own_highest_level_above_the_valence_edge_eV": 0.035, "structure_before_relaxing": {"cell_A": [[7.992, 0.0, 0.0], [0.0, 11.302, 0.0], [0.0, 0.0, 7.928]], "symbols": ["Hg", "S", "Zn", "S", "Zn", "S", "Cd", "S", "Cd", "S", "Cd", "S", "Hg", "S", "Cd", "S", "Zn", "S", "Zn", "S", "Zn", "S", "Zn", "S", "Cd", "S", "Zn", "S", "Zn", "S", "Cd", "S"], "positions_A": [[0.0, 0.0, 0.991], [0.0, 1.413, 2.973], [1.998, 2.826, 2.973], [1.998, 4.238, 0.991], [0.0, 0.0, 4.955], [0.0, 1.413, 6.937], [1.998, 2.826, 6.937], [1.998, 4.238, 4.955], [0.0, 5.651, 0.991], [0.0, 7.064, 2.973], [1.998, 8.476, 2.973], [1.998, 9.889, 0.991], [0.0, 5.651, 4.955], [0.0, 7.064, 6.937], [1.998, 8.476, 6.937], [1.998, 9.889, 4.955], [3.996, 0.0, 0.991], [3.996, 1.413, 2.973], [5.994, 2.826, 2.973], [5.994, 4.238, 0.991], [3.996, 0.0, 4.955], [3.996, 1.413, 6.937], [5.994, 2.826, 6.937], [5.994, 4.238, 4.955], [3.996, 5.651, 0.991], [3.996, 7.064, 2.973], [5.994, 8.476, 2.973], [5.994, 9.889, 0.991], [3.996, 5.651, 4.955], [3.996, 7.064, 6.937], [5.994, 8.476, 6.937], [5.994, 9.889, 4.955]]}, "structure_after_relaxing": {"cell_A": [[7.992, 0.0, 0.0], [0.0, 11.302, 0.0], [0.0, 0.0, 7.893]], "symbols": ["Hg", "S", "Zn", "S", "Zn", "S", "Cd", "S", "Cd", "S", "Cd", "S", "Hg", "S", "Cd", "S", "Zn", "S", "Zn", "S", "Zn", "S", "Zn", "S", "Cd", "S", "Zn", "S", "Zn", "S", "Cd", "S"], "positions_A": [[-0.055, 0.055, 1.036], [0.002, 1.566, 3.096], [2.041, 2.762, 2.99], [1.997, 4.104, 1.1], [-0.035, 0.069, 4.886], [-0.118, 1.43, 6.772], [2.048, 2.739, 6.866], [2.138, 4.223, 4.808], [-0.054, 5.571, 1.042], [-0.12, 7.221, 2.96], [2.048, 8.521, 3.008], [2.131, 10.033, 0.987], [-0.056, 5.524, 4.895], [0.004, 7.082, 6.919], [2.051, 8.541, 6.848], [1.997, 10.18, 4.923], [4.029, 0.065, 1.034], [3.997, 1.423, 2.962], [5.954, 2.748, 2.988], [5.987, 3.966, 0.983], [4.029, 0.069, 4.891], [4.125, 1.284, 6.909], [5.953, 2.735, 6.873], [5.84, 4.084, 4.931], [4.04, 5.587, 1.034], [4.133, 7.072, 3.089], [5.961, 8.547, 3.01], [5.841, 9.896, 1.107], [4.035, 5.587, 4.894], [4.006, 6.935, 6.787], [5.956, 8.556, 6.851], [5.992, 10.051, 4.805]]}}, "second_layer": {"material": "AlAs", "cell": "four atoms", "unstrained_a_by_Vegards_law_A": 5.665, "mean_strain_in_plane_percent": -0.25, "strain_along_growth_axis_percent": 0.19, "mean_tensile_stress_in_plane_GPa": -0.4, "mean_bond_lengths_A": {"Al–As": 2.451}, "band_gap_eV": {"HSE06": 2.063, "HSE06 with spin–orbit coupling": 1.969}, "HSE06_valleys_above_conduction_edge_eV": {"X": [0.01, 0.01, -0.0], "Δ": [0.16, 0.16, 0.15], "L": [0.86, 0.86, 0.82, 0.82], "Γ": [0.85]}, "r2SCAN_splitting_of_top_two_valence_bands_eV": 0.02, "structure_before_relaxing": {"cell_A": [[3.996, 0.0, 0.0], [0.0, 5.651, 0.0], [0.0, 0.0, 4.012]], "symbols": ["Al", "As", "Al", "As"], "positions_A": [[0.0, 0.0, 1.003], [0.0, 1.413, 3.009], [1.998, 2.826, 3.009], [1.998, 4.238, 1.003]]}, "structure_after_relaxing": {"cell_A": [[3.996, 0.0, 0.0], [0.0, 5.651, 0.0], [0.0, 0.0, 4.013]], "symbols": ["Al", "As", "Al", "As"], "positions_A": [[-0.0, 0.001, 1.003], [0.0, 1.411, 3.01], [1.998, 2.827, 3.01], [1.998, 4.237, 1.003]]}}, "superlattice_before_relaxing": {"cell_A": [[7.992, 0.0, 0.0], [0.0, 11.302, 0.0], [0.0, 0.0, 31.839]], "symbols": ["Hg", "S", "Zn", "S", "Zn", "S", "Cd", "S", "Cd", "S", "Cd", "S", "Hg", "S", "Cd", "S", "Zn", "S", "Zn", "S", "Zn", "S", "Zn", "S", "Cd", "S", "Zn", "S", "Zn", "S", "Cd", "S", "Hg", "S", "Zn", "S", "Zn", "S", "Cd", "S", "Cd", "S", "Cd", "S", "Hg", "S", "Cd", "S", "Zn", "S", "Zn", "S", "Zn", "S", "Zn", "S", "Cd", "S", "Zn", "S", "Zn", "S", "Cd", "S", "Al", "As", "Al", "As", "Al", "As", "Al", "As", "Al", "As", "Al", "As", "Al", "As", "Al", "As", "Al", "As", "Al", "As", "Al", "As", "Al", "As", "Al", "As", "Al", "As", "Al", "As", "Al", "As", "Al", "As", "Al", "As", "Al", "As", "Al", "As", "Al", "As", "Al", "As", "Al", "As", "Al", "As", "Al", "As", "Al", "As", "Al", "As", "Al", "As", "Al", "As", "Al", "As", "Al", "As", "Al", "As"], "positions_A": [[7.937, 0.055, 1.036], [0.002, 1.566, 3.096], [2.041, 2.762, 2.99], [1.997, 4.104, 1.1], [7.956, 0.069, 4.886], [7.874, 1.43, 6.772], [2.048, 2.739, 6.866], [2.138, 4.223, 4.808], [7.938, 5.571, 1.042], [7.872, 7.221, 2.96], [2.048, 8.521, 3.008], [2.131, 10.033, 0.987], [7.935, 5.524, 4.895], [0.004, 7.082, 6.919], [2.051, 8.541, 6.848], [1.997, 10.18, 4.923], [4.029, 0.065, 1.034], [3.997, 1.423, 2.962], [5.954, 2.748, 2.988], [5.987, 3.966, 0.983], [4.029, 0.069, 4.891], [4.125, 1.284, 6.909], [5.953, 2.735, 6.873], [5.84, 4.084, 4.931], [4.04, 5.587, 1.034], [4.133, 7.072, 3.089], [5.961, 8.547, 3.01], [5.841, 9.896, 1.107], [4.035, 5.587, 4.894], [4.006, 6.935, 6.787], [5.956, 8.556, 6.851], [5.992, 10.051, 4.805], [7.937, 0.055, 8.929], [0.002, 1.566, 10.989], [2.041, 2.762, 10.883], [1.997, 4.104, 8.993], [7.956, 0.069, 12.779], [7.874, 1.43, 14.665], [2.048, 2.739, 14.759], [2.138, 4.223, 12.701], [7.938, 5.571, 8.935], [7.872, 7.221, 10.853], [2.048, 8.521, 10.901], [2.131, 10.033, 8.88], [7.935, 5.524, 12.788], [0.004, 7.082, 14.812], [2.051, 8.541, 14.741], [1.997, 10.18, 12.816], [4.029, 0.065, 8.927], [3.997, 1.423, 10.854], [5.954, 2.748, 10.881], [5.987, 3.966, 8.876], [4.029, 0.069, 12.784], [4.125, 1.284, 14.802], [5.953, 2.735, 14.766], [5.84, 4.084, 12.824], [4.04, 5.587, 8.927], [4.133, 7.072, 10.982], [5.961, 8.547, 10.903], [5.841, 9.896, 9.0], [4.035, 5.587, 12.787], [4.006, 6.935, 14.68], [5.956, 8.556, 14.743], [5.992, 10.051, 12.698], [0.0, 0.001, 16.789], [0.0, 1.411, 18.796], [1.998, 2.827, 18.796], [1.998, 4.237, 16.789], [0.0, 0.001, 20.802], [0.0, 1.411, 22.809], [1.998, 2.827, 22.809], [1.998, 4.237, 20.802], [0.0, 0.001, 24.816], [0.0, 1.411, 26.823], [1.998, 2.827, 26.823], [1.998, 4.237, 24.816], [0.0, 0.001, 28.829], [0.0, 1.411, 30.836], [1.998, 2.827, 30.836], [1.998, 4.237, 28.829], [0.0, 5.652, 16.789], [0.0, 7.062, 18.796], [1.998, 8.478, 18.796], [1.998, 9.888, 16.789], [0.0, 5.652, 20.802], [0.0, 7.062, 22.809], [1.998, 8.478, 22.809], [1.998, 9.888, 20.802], [0.0, 5.652, 24.816], [0.0, 7.062, 26.823], [1.998, 8.478, 26.823], [1.998, 9.888, 24.816], [0.0, 5.652, 28.829], [0.0, 7.062, 30.836], [1.998, 8.478, 30.836], [1.998, 9.888, 28.829], [3.996, 0.001, 16.789], [3.996, 1.411, 18.796], [5.994, 2.827, 18.796], [5.994, 4.237, 16.789], [3.996, 0.001, 20.802], [3.996, 1.411, 22.809], [5.994, 2.827, 22.809], [5.994, 4.237, 20.802], [3.996, 0.001, 24.816], [3.996, 1.411, 26.823], [5.994, 2.827, 26.823], [5.994, 4.237, 24.816], [3.996, 0.001, 28.829], [3.996, 1.411, 30.836], [5.994, 2.827, 30.836], [5.994, 4.237, 28.829], [3.996, 5.652, 16.789], [3.996, 7.062, 18.796], [5.994, 8.478, 18.796], [5.994, 9.888, 16.789], [3.996, 5.652, 20.802], [3.996, 7.062, 22.809], [5.994, 8.478, 22.809], [5.994, 9.888, 20.802], [3.996, 5.652, 24.816], [3.996, 7.062, 26.823], [5.994, 8.478, 26.823], [5.994, 9.888, 24.816], [3.996, 5.652, 28.829], [3.996, 7.062, 30.836], [5.994, 8.478, 30.836], [5.994, 9.888, 28.829]]}, "superlattice_after_relaxing": {"cell_A": [[7.992, 0.0, 0.0], [0.0, 11.302, 0.0], [0.0, 0.0, 31.839]], "symbols": ["Hg", "S", "Zn", "S", "Zn", "S", "Cd", "S", "Cd", "S", "Cd", "S", "Hg", "S", "Cd", "S", "Zn", "S", "Zn", "S", "Zn", "S", "Zn", "S", "Cd", "S", "Zn", "S", "Zn", "S", "Cd", "S", "Hg", "S", "Zn", "S", "Zn", "S", "Cd", "S", "Cd", "S", "Cd", "S", "Hg", "S", "Cd", "S", "Zn", "S", "Zn", "S", "Zn", "S", "Zn", "S", "Cd", "S", "Zn", "S", "Zn", "S", "Cd", "S", "Al", "As", "Al", "As", "Al", "As", "Al", "As", "Al", "As", "Al", "As", "Al", "As", "Al", "As", "Al", "As", "Al", "As", "Al", "As", "Al", "As", "Al", "As", "Al", "As", "Al", "As", "Al", "As", "Al", "As", "Al", "As", "Al", "As", "Al", "As", "Al", "As", "Al", "As", "Al", "As", "Al", "As", "Al", "As", "Al", "As", "Al", "As", "Al", "As", "Al", "As", "Al", "As", "Al", "As", "Al", "As"], "positions_A": [[7.936, 0.088, 0.814], [0.001, 1.4, 3.069], [2.034, 2.591, 2.932], [2.002, 3.991, 1.023], [7.957, -0.071, 4.869], [7.875, 1.263, 6.782], [2.041, 2.599, 6.832], [2.139, 4.064, 4.752], [7.977, 5.596, 0.904], [7.873, 7.07, 2.977], [2.04, 8.377, 2.961], [2.11, 9.854, 0.889], [7.934, 5.365, 4.897], [0.003, 6.926, 6.926], [2.048, 8.396, 6.825], [1.999, 10.028, 4.887], [4.02, -0.039, 0.937], [3.998, 1.258, 2.934], [5.961, 2.587, 2.987], [5.997, 3.96, 1.047], [4.029, -0.07, 4.875], [4.119, 1.133, 6.902], [5.956, 2.58, 6.871], [5.837, 3.925, 4.93], [4.017, 5.608, 0.954], [4.128, 6.942, 3.123], [5.965, 8.398, 2.957], [5.874, 9.754, 1.01], [4.033, 5.436, 4.908], [4.001, 6.774, 6.812], [5.953, 8.405, 6.815], [5.991, 9.904, 4.761], [7.941, -0.093, 8.962], [0.003, 1.401, 11.048], [2.04, 2.6, 10.877], [1.992, 3.942, 8.982], [7.959, -0.075, 12.864], [7.87, 1.288, 14.808], [2.008, 2.76, 14.874], [2.141, 4.067, 12.685], [7.941, 5.434, 8.961], [7.87, 7.069, 10.901], [2.044, 8.384, 10.92], [2.131, 9.872, 8.878], [7.941, 5.35, 12.822], [0.0, 6.917, 14.872], [2.036, 8.472, 14.881], [1.998, 10.024, 12.852], [4.03, -0.092, 8.92], [3.997, 1.26, 10.858], [5.957, 2.588, 10.881], [5.992, 3.813, 8.881], [4.025, -0.079, 12.8], [4.101, 1.247, 14.792], [5.964, 2.736, 14.865], [5.844, 3.928, 12.813], [4.038, 5.436, 8.967], [4.131, 6.927, 11.032], [5.96, 8.409, 10.909], [5.845, 9.736, 8.986], [4.036, 5.425, 12.83], [3.999, 6.806, 14.748], [5.961, 8.483, 14.833], [5.991, 9.907, 12.713], [-0.028, 0.119, 16.8], [-0.004, 1.559, 18.784], [1.996, 2.969, 18.847], [1.992, 4.373, 16.872], [0.001, 0.129, 20.78], [0.0, 1.547, 22.782], [2.0, 2.961, 22.834], [1.998, 4.379, 20.842], [-0.001, 0.141, 24.784], [0.001, 1.559, 26.776], [2.0, 2.972, 26.852], [2.0, 4.371, 24.838], [0.0, 0.117, 28.744], [0.005, 1.615, 30.652], [2.055, 2.898, 30.848], [2.008, 4.376, 28.879], [-0.026, 5.713, 16.811], [-0.007, 7.191, 18.776], [1.997, 8.614, 18.814], [1.995, 10.081, 16.877], [0.001, 5.794, 20.797], [-0.0, 7.203, 22.805], [2.0, 8.615, 22.825], [1.999, 10.013, 20.822], [0.0, 5.784, 24.8], [0.003, 7.186, 26.804], [1.999, 8.607, 26.82], [1.999, 10.029, 24.824], [0.005, 5.805, 28.826], [0.009, 7.253, 30.779], [2.025, 8.612, 30.812], [2.008, 10.03, 28.817], [4.014, 0.115, 16.808], [3.997, 1.564, 18.787], [5.994, 2.974, 18.808], [5.995, 4.276, 16.746], [3.994, 0.133, 20.789], [3.996, 1.544, 22.8], [5.993, 2.963, 22.812], [5.993, 4.383, 20.811], [3.999, 0.143, 24.813], [4.0, 1.561, 26.816], [5.997, 2.976, 26.847], [5.995, 4.37, 24.824], [4.002, 0.145, 28.808], [4.009, 1.454, 30.863], [5.954, 2.901, 30.846], [5.991, 4.383, 28.877], [4.016, 5.695, 16.769], [3.998, 7.186, 18.737], [5.99, 8.606, 18.844], [5.987, 10.03, 16.886], [3.993, 5.795, 20.772], [3.996, 7.199, 22.786], [5.992, 8.616, 22.837], [5.991, 10.021, 20.837], [3.998, 5.785, 24.787], [3.999, 7.197, 26.785], [5.998, 8.606, 26.844], [5.995, 10.025, 24.841], [3.998, 5.8, 28.789], [3.996, 7.2, 30.768], [5.975, 8.593, 30.854], [5.991, 10.023, 28.855]]}, "run_times": ["r²SCAN+rVV10 relaxation of a strained layer in VASP, 2 runs (4 to 32 atoms): 49 to 3,942 s each on 16 vCPUs (AMD EPYC, Intel Xeon).", "r²SCAN and HSE06 levels of a strained layer in VASP, 2 runs (4 to 32 atoms): 58 to 1,935 s each on 16 vCPUs (AMD EPYC).", "r²SCAN levels of a strained layer, without and with spin–orbit coupling, in VASP, 2 runs (4 to 32 atoms): 23 to 539 s each on 16 vCPUs (AMD EPYC, Intel Xeon).", "r²SCAN relaxation of the superlattice in VASP (128 atoms): 2,127 s on 60 vCPUs (AMD EPYC)."]}